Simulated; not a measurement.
{"formula": "Cs4KLiFe2F12", "space_group": "R-3m", "property": "lattice thermal conductivity", "of": {"temperature_K": 600}, "method": {"name": "the phonons' Boltzmann equation with three-phonon, four-phonon and isotope scattering but none by spins, and wave-like tunnelling between branches, on forces from r²SCAN+U", "program": "The DFT code, phono3py 4.13 and FourPhonon 1.3, with our own scripts for the force constants", "known_error": "In our tests near 300 K, some in PBEsol, crystals that were too anharmonic for this method or had imaginary modes came out at 0.3 to 4 times the measured value."}, "notes": ["The crystal is taken as perfectly ordered, and any mixing of its elements on one kind of site, as in a solid solution, would usually lower the conductivity, and greatly if their masses differ widely.", "The forces are those of the antiferromagnetic state that was calculated, at 0 K. Heat that the spins carry is left out, and so is their scattering of phonons. That scattering would lower the lattice's part, above all where the spins are disordered. In our test at 300 K, MnF₂, MnO and MnTe, and NiO and Fe₂O₃ with a U, came out at 0.7 to 1.4 times their measured conductivities, but Cr₂O₃ at 3.4 times.", "An element's sites are numbered in the order in which the structure lists them.", "Wavevectors q are in the reciprocal axes of the conventional cell.", "The remaining notes are on the crystal's structure and ground state.", "In our tests on five chlorides and bromides, the gap in r²SCAN with a U was up to 1.5 eV too narrow. We have tested no fluoride, whose gap may be several eV too narrow.", "r²SCAN+U can choose the wrong magnetic order, or give one to a crystal that really has none."], "caution": "Some of these results are doubtful; see the notes after them.", "structure": {"cell": {"a": 6.344, "c": 30.877}, "sites": [["Cs", "6c", 0, 0, 0.1333], ["Cs", "6c", 0, 0, 0.2855], ["K", "3a", 0, 0, 0], ["Li", "3b", 0, 0, 0.5], ["Fe", "6c", 0, 0, 0.4159], ["F", "18h", 0.1384, 0.8616, 0.4565], ["F", "18h", 0.1457, 0.8543, 0.6184]], "relaxed_in": "r²SCAN+U (U = 2.5 eV on Fe)", "starting_structure": "a calculated one from the Materials Project"}, "values": {"conductivity_W_per_m_K": null}, "ground_state": {"method": "r²SCAN+U", "program": "dft", "energy_above_hull_meV_per_atom": 0, "magnetic_order": "antiferromagnetic", "kind_of_order_is_decided_in_this_method": false}, "notes_on_the_results": {"notes": ["The conductivity isn't settled, since in displacements as large as thermal motion's at 600 K the cubic forces are 36.3% of the harmonic ones, and we trust force constants of the lattice at rest only up to 30%. The fitted force constants give no imaginary phonon.", "Its phonons' widths are on average 29.0% of their frequencies, counting none as over 100%, where we trust this perturbation theory only up to 8%. Without four-phonon scattering, whose calculated rates are unsure once they are so high, the mean width would be 11.5%. The solution itself came to 0.52 W/(m K), as a mean over directions. That and the figures below may be far off, and count as no values. In our tests, crystals that were too anharmonic mostly came out at 0.4 to 0.9 times their measured conductivities, but CuI at 4 times. The force constants were fitted to the forces in 70 randomly displaced supercells, with Born charges found by perturbation theory with PBEsol+U, on the crystal as relaxed in that, with a U of 3.5 eV on Fe.", "By direction, the solution came to 0.50 W/(m K) in the plane of a and b, and 0.56 along c.", "The heat capacity is 2.24 MJ/(m³ K). In displacements as large as classical thermal motion's, the cubic forces are 36% of the harmonic ones. The strongest bonds set that figure, which says little of a loosely held atom. Over all the modes, most of which carry little heat, the phonons' widths are on average 29.0% of their frequencies, and would be 11.5% without four-phonon scattering. Four-phonon collisions make 37% of the scattering of those that carry the heat.", "Half of the heat is carried by phonons below 32 cm⁻¹, and nine tenths below 148, in a spectrum that reaches 565 and whose widest gap runs from 409 to 442. Half is carried by free paths of over 3.7 nm, in modes that hold 0.50% of the heat capacity. Half is carried by phonons that are faster than 1.8 km/s, and half by those that live longer than 2.1 ps. These medians follow whichever modes still carry the heat, so more scattering can raise them.", "By frequency, in steps of 50 cm⁻¹ from zero, the shares of the heat are 76, 11, 3, 1, 1 and 2%, with 5% above 300. By branch, counted from the lowest at each wavevector, the first 6 carry 17, 27, 29, 2, 1 and 1%, and the other 54 together 23%.", "These are the 8 modes with the largest shares of the heat on this mesh of 441 wavevectors, each with its number of equivalent wavevectors, its frequency, speed and lifetime, and their joint share: branch 3 at q = (1/7, 0, 0), ×6, 31 cm⁻¹, 3.4 km/s, 3.3 ps, 8.4%; branch 3 at q = (0, 1/7, 1/3), ×6, 33 cm⁻¹, 3.2 km/s, 2.7 ps, 5.2%; branch 3 at q = (1/7, 0, 1/3), ×6, 32 cm⁻¹, 3.2 km/s, 2.3 ps, 4.7%; branch 3 at q = (0, 0, 1/3), ×2, 13 cm⁻¹, 3.6 km/s, 13 ps, 4.2%; branch 2 at q = (1/7, 0, 0), ×6, 17 cm⁻¹, 1.9 km/s, 3.9 ps, 3.1%; branch 1 at q = (0, 1/7, 1/3), ×6, 17 cm⁻¹, 1.8 km/s, 3.9 ps, 2.5%; branch 1 at q = (1/7, 0, 0), ×6, 16 cm⁻¹, 1.8 km/s, 3.0 ps, 2.2%; branch 2 at q = (1/7, 0, 1/3), ×6, 18 cm⁻¹, 1.9 km/s, 3.2 ps, 2.2%. The modes nearest Γ also stand for the longer waves that the mesh misses, so their shares, and those of the lowest frequencies, depend on the mesh. The four-phonon rates are sampled at random, so the lifetime and share of a mode that is scattered mostly that way can be far off.", "It would be 24% higher without four-phonon scattering, the same with one isotope of each element, and the same by relaxation times, which treat every collision as resisting the flow. Tunnelling between modes gives 71% of it, or 0.37 W/(m K), which is left out of the shares of the heat above. Our own correction for the longest sound waves, which phono3py's mesh samples poorly, gives 4% of the conductivity. In grains of 100 nm, whose walls scatter every phonon, it is 0.51 W/(m K), or 98% as much. That includes 0.37 W/(m K) of tunnelling, which was calculated again with the walls' scattering added to the modes' widths. Of the heat in those grains, tunnelling aside, half is carried below 32 cm⁻¹ and nine tenths below 167, and the lowest three branches carry 71%. With tunnelling, the conductivity within such a grain is 0.49 W/(m K) along a, 0.49 along b and 0.56 along c. Tunnelling isn't calculated again for the mean values without four-phonon scattering and with one isotope of each element, but is held at 0.37 W/(m K).", "By the fitted force constants, the lowest optical mode at Γ is 46 cm⁻¹, moving the atoms mostly perpendicular to c, with 58% of its kinetic energy on Cs (45% on Cs2 and 13% on Cs1) and 33% on F (29% on F2); and the lowest mode of the waves that double the cell, at q = (0, 0, 3/2), is 25 cm⁻¹, moving the atoms mostly perpendicular to c, with 51% of its kinetic energy on Cs (45% on Cs2), 30% on F (24% on F2) and 13% on Fe. Under 40 cm⁻¹ the fit can be off by tens of cm⁻¹, and can hide a weak instability. A mode can be low because its atoms are heavy, so these shares needn't show which atom is held most loosely.", "At 600 K its phonons are strongly damped. Heat then also shifts their frequencies, which is left out, and can change the value by a third or more.", "A separate calculation of its harmonic spectrum, by frozen waves, found no imaginary mode at its own wavevectors.", "The remaining notes are on the crystal's structure and ground state.", "The magnetic order is undecided, since the lowest states are too close to rank with confidence.", "The gap depends on the order: in r²SCAN+U and on the same k-points, another state, with a net moment of 10.0 μB per formula unit, has a gap that is 0.08 eV narrower."]}, "run_times": {"this_property": ["Drawing of randomly displaced supercells: 2 s on 4 vCPUs (AMD EPYC).", "r²SCAN+U single point, 74 runs (spin-polarised): from 12 s (60 atoms, 4 k-points) to 40 s (100 atoms, 4 k-points) on 16 vCPUs (AMD EPYC), summing to 29 min.", "PBEsol+U single point, 2 runs (20 atoms, spin-polarised): 18 s (32 k-points) and 33 s (108 k-points) on 4 vCPUs (AMD EPYC).", "PBEsol+U relaxation (20 atoms, 32 k-points, spin-polarised, 6 steps): 15 s on 16 vCPUs (AMD EPYC).", "PBEsol+U single point with band energies, 2 runs (20 atoms, 108 k-points, spin-polarised): 24 s (bands at 40 k-points) and 24 s (bands at 36 k-points) on 16 vCPUs (AMD EPYC).", "PBEsol+U DFPT permittivity and Born charges with their ground state (20 atoms, 32 k-points, further k-points of its own for the field's response, spin-polarised): 33 s on 16 vCPUs (AMD EPYC).", "phono3py and FourPhonon, phonon Boltzmann transport with three-phonon scattering and randomly sampled four-phonon processes, after a fit of force constants to given forces (20 atoms, 441 three-phonon q-points): 6.9 min on 16 vCPUs (AMD EPYC).", "Together these used 10 vCPU-hours."]}}